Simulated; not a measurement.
{"formula": "AcCrO3", "space_group": "Pm-3m", "property": "magnetocrystalline anisotropy and orbital moments", "method": {"name": "r²SCAN with spin–orbit coupling, by second variation with a local stand-in for r²SCAN's exchange–correlation kernel in the spins' response", "program": "dft", "known_error": "We haven't tested its orbital moments against measurements."}, "notes": ["In the calculated order, spins are opposed in all of the Cr–Cr pairs at 3.94 Å and in none at 5.57 Å. The real crystal's pattern can be another.", "Spin–orbit coupling is added to the collinear state by second variation. In r²SCAN the spin moments within atomic spheres are Cr ±2.32 μB. This calculation leaves out the U, so its moments and gap differ from the ground state's. Without spin–orbit coupling, and on a rough k-mesh, the gap is about 2.5 eV.", "The crystal and its order are cubic, so to second order in the coupling no direction is favoured. The fourth-order constant that is left isn't calculated.", "Orbital moments are means over a site's atoms, within atomic spheres, in second variation, and positive where parallel to the atom's spin.", "The finest k-mesh has 64 points, with 77 empty bands and a smearing of 0.05 eV.", "The remaining notes are on the crystal's structure and ground state.", "In our tests on oxides, the gap in r²SCAN with a U missed measured ones by 0.5 eV on average, and was about as often too wide as too narrow.", "r²SCAN+U can choose the wrong magnetic order, or give one to a crystal that really has none."], "values": {"anisotropy_constant_MJ_per_m3": null, "orbital_moments_μB": {"spins along a": {"Cr": -0.021}}}, "structure": {"cell": {"a": 3.939}, "sites": [["Cr", "1a", 0, 0, 0], ["Ac", "1b", 0.5, 0.5, 0.5], ["O", "3d", 0.5, 0, 0]], "relaxed_in": "r²SCAN+U (U = 1 eV on Cr)", "starting_structure": "a calculated one from the Materials Project"}, "ground_state": {"method": "r²SCAN+U", "program": "dft", "energy_above_hull_meV_per_atom": 0, "magnetic_order": "antiferromagnetic"}, "run_times": {"this_property": ["r²SCAN single point with force-theorem magnetic anisotropy (10 atoms, 4×4×4 k-mesh, spin-polarised): 15 s on 4 vCPUs (Intel Xeon)."]}}